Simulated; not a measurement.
{"series": "Core levels after a step on amorphous SiO₂ with 4.1 OH per nm²: HfCp(NMe₂)₃ loses one NMe₂ after another, the first as it arrives from the gas", "what_changes": "the number of ligands already lost", "about": "These values are gathered from the members' own records, and the series may have further members that aren't given here. A pair of members is compared in the methods that have both. The methods disagree on it if two put it in opposite orders, each by more than any stated margin, and it's otherwise too close to tell if one is within that margin. Signs are counted likewise. A percentage is null where the mean size is within the margin. Agreement between methods doesn't show that they're right.", "quantities": [{"quantity": "Hf 4f7/2 binding energy from the clean face's vacuum level, in eV", "methods_and_checks": ["Plane-wave PAW DFT in VASP 6.6.1, as the difference of total energies with and without a core hole, corrected on a surface for the hole's periodic images. Each functional takes the same structure, which r²SCAN+rVV10 in our DFT code relaxed, mostly from a learned potential's proposal. Each element's binding energies are tied to one measured line, so the functionals' agreement on their size shows little, and it's their changes between members that test them. The runs have a frozen core, and on our test molecules r²SCAN's 2p shifts of Al, Si, P and S were on average 6 to 7% larger than all-electron PySCF's, by up to 0.6 eV, and some metals' were off by as large a share or more. A small shift whose initial- and final-state parts nearly cancel can be off by a larger one. A member with unlike atoms of an element gives the sort that its note names. Unless the quantity names an element, that atom can be of another element from one member to the next, as the one that binds comes first. Outside metals each face has its own zero, its vacuum level, so a change of binding energy between faces includes that of their potentials, and spectra wouldn't show it as it stands. Members can differ in their site and coverage, and their own records have the known errors."], "members": [{"member": "1", "note": "4f7/2 of Hf in C7H11HfN, bonded to N and 5 C, and to 2 O of the surface; its sort is unchecked against measurements", "r²SCAN": 22.43, "HSE06": 22.4, "PBEsol": 22.12}, {"member": "2", "note": "4f7/2 of Hf in C5H5Hf, bonded to 5 C, and to 3 O of the surface; its sort is unchecked against measurements", "r²SCAN": 22.74, "HSE06": 22.71, "PBEsol": 22.42}], "agreement": {"margin": 0.1, "all methods": {"on_each_member's_sign": {"agree": 2, "disagree": 0}, "on_each_pair's_order": {"agree": 1, "disagree": 0}}, "HSE06 against r²SCAN": {"on_each_member's_sign": {"agree": 2, "disagree": 0}, "on_each_pair's_order": {"agree": 1, "disagree": 0}, "mean_difference": -0.03, "mean_absolute_difference_as_percent_of_the_mean_size": 0.1, "mean_absolute_difference_in_changes_between_members_as_percent_of_their_mean_size": 0.0}, "PBEsol against r²SCAN": {"on_each_member's_sign": {"agree": 2, "disagree": 0}, "on_each_pair's_order": {"agree": 1, "disagree": 0}, "mean_difference": -0.315, "mean_absolute_difference_as_percent_of_the_mean_size": 1.4, "mean_absolute_difference_in_changes_between_members_as_percent_of_their_mean_size": 3.2}}}, {"quantity": "C 1s binding energy from the clean face's vacuum level, in eV", "methods_and_checks": ["Plane-wave PAW DFT in VASP 6.6.1, as the difference of total energies with and without a core hole, corrected on a surface for the hole's periodic images. Each functional takes the same structure, which r²SCAN+rVV10 in our DFT code relaxed, mostly from a learned potential's proposal. Each element's binding energies are tied to one measured line, so the functionals' agreement on their size shows little, and it's their changes between members that test them. The runs have a frozen core, and on our test molecules r²SCAN's 2p shifts of Al, Si, P and S were on average 6 to 7% larger than all-electron PySCF's, by up to 0.6 eV, and some metals' were off by as large a share or more. A small shift whose initial- and final-state parts nearly cancel can be off by a larger one. A member with unlike atoms of an element gives the sort that its note names. Unless the quantity names an element, that atom can be of another element from one member to the next, as the one that binds comes first. Outside metals each face has its own zero, its vacuum level, so a change of binding energy between faces includes that of their potentials, and spectra wouldn't show it as it stands. Members can differ in their site and coverage, and their own records have the known errors."], "members": [{"member": "1", "note": "1s of C in C7H11HfN, bonded to 3 H and N; its sort is unchecked against measurements", "r²SCAN": 291.25, "HSE06": 291.29, "PBEsol": 291.19}, {"member": "2", "note": "1s of C in C5H5Hf, bonded to H, 2 C and Hf; its sort is unchecked against measurements", "r²SCAN": 290.6, "HSE06": 290.72, "PBEsol": 290.63}], "agreement": {"margin": 0.1, "all methods": {"on_each_member's_sign": {"agree": 2, "disagree": 0}, "on_each_pair's_order": {"agree": 1, "disagree": 0}}, "HSE06 against r²SCAN": {"on_each_member's_sign": {"agree": 2, "disagree": 0}, "on_each_pair's_order": {"agree": 1, "disagree": 0}, "mean_difference": 0.08, "mean_absolute_difference_as_percent_of_the_mean_size": 0.0, "mean_absolute_difference_in_changes_between_members_as_percent_of_their_mean_size": 12.3}, "PBEsol against r²SCAN": {"on_each_member's_sign": {"agree": 2, "disagree": 0}, "on_each_pair's_order": {"agree": 1, "disagree": 0}, "mean_difference": -0.015, "mean_absolute_difference_as_percent_of_the_mean_size": 0.0, "mean_absolute_difference_in_changes_between_members_as_percent_of_their_mean_size": 13.8}}}, {"quantity": "shift from the substrate's own line, of a surface atom that the species has changed, in eV", "methods_and_checks": ["Plane-wave PAW DFT in VASP 6.6.1, as the difference of total energies with and without a core hole, corrected on a surface for the hole's periodic images. Each functional takes the same structure, which r²SCAN+rVV10 in our DFT code relaxed, mostly from a learned potential's proposal. Each element's binding energies are tied to one measured line, so the functionals' agreement on their size shows little, and it's their changes between members that test them. The runs have a frozen core, and on our test molecules r²SCAN's 2p shifts of Al, Si, P and S were on average 6 to 7% larger than all-electron PySCF's, by up to 0.6 eV, and some metals' were off by as large a share or more. A small shift whose initial- and final-state parts nearly cancel can be off by a larger one. A member with unlike atoms of an element gives the sort that its note names. Unless the quantity names an element, that atom can be of another element from one member to the next, as the one that binds comes first. Outside metals each face has its own zero, its vacuum level, so a change of binding energy between faces includes that of their potentials, and spectra wouldn't show it as it stands. Members can differ in their site and coverage, and their own records have the known errors."], "members": [{"member": "1", "note": "1s of surface O bonded to Si, and to Hf of the species; its sort is unchecked against measurements", "r²SCAN": -1.02, "HSE06": -0.99, "PBEsol": -0.91}, {"member": "2", "note": "1s of surface O bonded to Si, and to Hf of the species; its sort is unchecked against measurements", "r²SCAN": -1.13, "HSE06": -1.1, "PBEsol": -1.03}], "agreement": {"margin": 0.1, "all methods": {"on_each_member's_sign": {"agree": 2, "disagree": 0}, "on_each_pair's_order": {"agree": 1, "disagree": 0}}, "HSE06 against r²SCAN": {"on_each_member's_sign": {"agree": 2, "disagree": 0}, "on_each_pair's_order": {"agree": 1, "disagree": 0}, "mean_difference": 0.03, "mean_absolute_difference_as_percent_of_the_mean_size": 2.8, "mean_absolute_difference_in_changes_between_members_as_percent_of_their_mean_size": 0.0}, "PBEsol against r²SCAN": {"on_each_member's_sign": {"agree": 2, "disagree": 0}, "on_each_pair's_order": {"agree": 1, "disagree": 0}, "mean_difference": 0.105, "mean_absolute_difference_as_percent_of_the_mean_size": 9.8, "mean_absolute_difference_in_changes_between_members_as_percent_of_their_mean_size": 9.1}}}]}